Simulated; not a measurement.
{"formula": "Li2TiGeO5", "space_group": "P4/nmm", "property": "the electronic and static permittivities, Born charges and optical vibrations at Γ", "method": {"name": "the dielectric response, starting from the crystal as relaxed in PBEsol", "program": "our DFT code", "run_in": "PBEsol", "as_run": ["Our DFT code calculated the response to a field and the vibrations at Γ by perturbation theory in PBEsol, for the relaxed crystal."], "by_quantity": ["birefringence: PBEsol, of the electrons alone, at long wavelengths; in size", "refractive index: PBEsol, of the electrons alone, at long wavelengths"], "in_general": "Perturbation theory gives the electronic permittivity and, except in most magnets, the Born charges. Where it can't take the ground state's functional, another stands in. Harmonic vibrations give the ions' part. Against measurements, r²SCAN's electronic permittivity was typically 5% off (HSE06's 2%), at worst 31% high or 66% low, and the top frequency 3%. Across 120 crystals, r²SCAN's static permittivity was typically 4% off below 20, and 21% above. Our DFT code gives the electrons' response and force constants. A repeat uses VASP. Our own scripts take slopes where runs give only forces or Berry phases, impose symmetry and sum rules, find the modes, and apply Gonze and Lee's formulas."}, "notes": ["Our DFT code calculated the response to a field and the vibrations at Γ by perturbation theory in PBEsol, for the relaxed crystal."], "caution": "Some of these results are doubtful; see the notes after them.", "structure": {"origin_choice": 2, "cell": {"a": 6.604, "c": 4.427}, "sites": [["Li", "4d", 0, 0, 0], ["Ti", "2c", 0.25, 0.25, 0.3916], ["Ge", "2b", 0.75, 0.25, 0.5], ["O", "2c", 0.25, 0.25, 0.7763], ["O", "8i", 0.25, 0.5358, 0.2646]], "relaxed_in": "PBEsol", "starting_structure": "a calculated one from the Materials Project"}, "values": {"electronic_permittivity": 3.77, "static_permittivity": null, "refractive_index": 1.941, "birefringence": 0.091, "lowest_optical_vibration_at_Γ_in_cm⁻¹": -65, "highest_vibration_at_Γ_without_the_longitudinal_shift_in_cm⁻¹": 839, "highest_vibration_at_Γ_with_the_longitudinal_shift_in_cm⁻¹": 913}, "notes_on_the_results": {"notes": ["Electronic permittivity ε∞, with the ions held: 3.88 in the plane of a and b and 3.54 along c, with a mean of 3.77. Well below the gap and above the vibrations, the mean gives a refractive index of 1.941, and the birefringence is 0.091, with the lower index for a field along c.", "Born charges in e, as means over directions: Li +1.14 (principal values +0.97, +1.08 and +1.38), Ti +4.19 (principal values +3.40, +4.58 and +4.58), Ge +3.43 (principal values +2.32, +3.99 and +3.99), O1 −1.72 (principal values −3.04, −1.07 and −1.07), O2 −2.05 (principal values −3.36, −1.44 and −1.34).", "The static permittivity is too unsure to count as a result. A vibration at Γ is imaginary, at 65i cm⁻¹, so in PBEsol the crystal would distort, unless zero-point motion or heat holds it. The ions' response holds only at a minimum. Moving the atoms along the vibration at 65i cm⁻¹ would lower the space group to Aem2 or Pmn2_1, or further, depending on how its components are combined. From the electrons and the real vibrations alone, the static permittivity would be 11.4 in the plane of a and b and 9.50 along c, with a mean of 10.8.", "Optical vibrations at Γ, without the longitudinal shift, run from 65i to 839 cm⁻¹, and number 51. The lowest one's kinetic energy is 59% Li and 40% O, and the highest one's 87% O. With the field that a long polar wave brings, the highest frequency in any direction is 913 cm⁻¹, and that vibration's kinetic energy is 75% O and 20% Ti.", "By site, the lowest vibration's kinetic energy is 59% Li and 36% O1."], "on_the_method": {"caveats": ["The static permittivity is too unsure to count as a result. A vibration at Γ is imaginary, at 65i cm⁻¹, so in PBEsol the crystal would distort, unless zero-point motion or heat holds it."]}}, "run_times": {"this_calculation": ["Our DFT code, PBEsol DFPT Γ-point phonons, permittivity and Born charges with their ground state (18 atoms, 48 k-points, further k-points of its own for the field's response): 42 s on 16 vCPUs (Intel Xeon)."]}}